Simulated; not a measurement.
{"formula": "Ca2CuZn", "space_group": "P4/mmm", "property": "plasma frequency and Fermi velocity", "method": {"name": "r²SCAN", "program": "The DFT code and BoltzTraP2 26.3.1", "known_error": "In our tests on 28 metals, its plasma frequencies missed the measured ones by 13% in the median and were mostly too high, most of all in the magnets Fe and FeSn, at 1.7 and 2.6 times the measured."}, "notes": ["BoltzTraP2 interpolated the bands from 1300 irreducible k-points. The sums over the Fermi surface are at 300 K, without spin–orbit coupling. The plasma frequency is Drude's, unscreened. All electrons are taken to have one mean free path λ, which isn't calculated. Correlations that make electrons heavier are left out."], "caution": "The crystal's structure or ground state is in some doubt; see the notes after the results.", "structure": {"cell": {"a": 5.084, "c": 3.59}, "sites": [["Ca", "2e", 0, 0.5, 0.5], ["Cu", "1a", 0, 0, 0], ["Zn", "1c", 0.5, 0.5, 0]], "relaxed_in": "r²SCAN", "starting_structure": "a calculated one from the Alexandria database"}, "values": {"plasma_frequency_eV": 6.04, "rms_fermi_velocity_1e5_m_per_s": 6.72, "resistivity_times_mean_free_path_1e-16_ohm_m2": 9.94, "lowest_plasma_frequency_eV": 5.82, "highest_plasma_frequency_eV": 6.15, "resistivity_times_mean_free_path_along_best_axis_1e-16_ohm_m2": 9.87, "resistivity_times_mean_free_path_along_worst_axis_1e-16_ohm_m2": 10.1}, "ground_state": {"method": "r²SCAN", "program": "dft", "energy_above_hull_meV_per_atom": 88, "magnetic_order": "none"}, "notes_on_the_results": {"notes": ["The plasma frequency is 6.15 eV in the ab plane and 5.82 along c, with a root mean square of 6.04. On their own k-mesh, these sums have 0.72 states per eV and atom at the Fermi level.", "The resistivity times λ is 9.87 × 10⁻¹⁶ Ω m² in the ab plane and 10.1 along c, with a harmonic mean of 9.94.", "The remaining notes are on the crystal's structure and ground state.", "The crystal's relaxation began in space group Cmmm with 4 atoms in the primitive cell, and ended within 0.03 Å of the higher symmetry of space group P4/mmm.", "Another structure of this formula, one from OQMD in space group Amm2, lies 83 meV per atom below the crystal."]}, "run_times": {"this_property": ["r²SCAN single point with band energies, 6 runs (4 atoms, 448 k-points): from 6 s (bands at 90 k-points) to 9 s (bands at 320 k-points) on 4 vCPUs (AMD EPYC), summing to 46 s.", "r²SCAN single point with band energies (4 atoms, 448 k-points, bands at 1,300 k-points): 5 s on 16 vCPUs (AMD EPYC).", "BoltzTraP2, band interpolation and Boltzmann transport, 4 runs (4 atoms, 4 bands): from 9 s (90 irreducible k-points) to 18 s (1,300 irreducible k-points) on 4 vCPUs (AMD EPYC), summing to 46 s.", "Together these used 7.5 vCPU-minutes."]}}